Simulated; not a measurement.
{"formula": "C8H17N5O5Zn", "space_group": "C2", "property": "effective masses", "method": {"name": "r²SCAN+rVV10 without spin–orbit coupling or phonons, as the bare bands' conductivity masses, averaged over each edge's carriers at 300 K", "program": "The DFT code and BoltzTraP2 26.3.1"}, "notes": ["A carrier's mass is the harmonic mean over directions.", "The distance to the next band is the least at one k-point, among the states within 0.1 eV of the edge.", "A density-of-states mass gives the effective density of states at 300 K, and can lie under the conductivity mass where a band isn't parabolic.", "Values are capped at 50 mₑ. A heavier mass is only rough, and the interpolation's noise can make it far too light.", "Coordinates of k are in the reciprocal axes of the conventional cell.", "The remaining notes are on the crystal's structure and ground state.", "In a crystal of molecules, the gap in r²SCAN+rVV10 was typically 35 to 45% narrower than by G₀W₀ in our tests."], "structure": {"cell": {"a": 22.652, "b": 7.621, "c": 6.969, "beta": 90.53}, "sites": [["Zn", "4c", 0.0715, 0.0053, 0.2348], ["C", "4c", 0.05, 0.3913, 0.2015], ["C", "4c", 0.1108, 0.4349, 0.1384], ["C", "4c", 0.1461, 0.2819, 0.0591], ["C", "4c", 0.1595, 0.8735, 0.9909], ["C", "4c", 0.1859, 0.2002, 0.3762], ["C", "4c", 0.1938, 0.0006, 0.1182], ["C", "4c", 0.2183, 0.9033, 0.2953], ["C", "4c", 0.218, 0.0399, 0.4582], ["O", "4c", 0.0075, 0.8536, 0.7739], ["O", "4c", 0.0877, 0.9093, 0.4926], ["O", "4c", 0.1033, 0.8655, 0.0154], ["O", "4c", 0.1347, 0.6113, 0.5858], ["O", "4c", 0.1876, 0.7785, 0.8801], ["N", "4c", 0.0086, 0.5084, 0.2436], ["N", "4c", 0.0282, 0.2298, 0.2267], ["N", "4c", 0.0278, 0.2483, 0.7143], ["N", "4c", 0.0389, 0.4148, 0.7049], ["N", "4c", 0.1556, 0.1385, 0.1986], ["H", "4c", 0.001, 0.7233, 0.2339], ["H", "4c", 0.0399, 0.8636, 0.8677], ["H", "4c", 0.0549, 0.914, 0.5838], ["H", "4c", 0.1055, 0.7897, 0.5144], ["H", "4c", 0.1076, 0.5362, 0.0277], ["H", "4c", 0.1025, 0.5337, 0.6286], ["H", "4c", 0.1239, 0.2272, 0.9325], ["H", "4c", 0.1344, 0.4958, 0.2592], ["H", "4c", 0.1533, 0.6589, 0.7036], ["H", "4c", 0.1535, 0.2556, 0.4744], ["H", "4c", 0.1894, 0.3323, 0.0154], ["H", "4c", 0.19, 0.7918, 0.3298], ["H", "4c", 0.1956, 0.988, 0.5835], ["H", "4c", 0.2174, 0.3028, 0.3376], ["H", "4c", 0.2299, 0.0591, 0.0359], ["H", "4c", 0.2371, 0.5744, 0.5003], ["H", "4c", 0.2378, 0.3517, 0.7327]], "relaxed_in": "r²SCAN+rVV10", "starting_structure": "a measured one from the Crystallography Open Database"}, "values": {"electron_mass_mₑ": 17, "electron_masses_by_direction_mₑ": {"along c": 5.8, "along b": "over 50", "along a": "over 50"}, "electron_density_of_states_mass_mₑ": 13, "effective_density_of_conduction_states_at_300_K_per_cm3": 1.1e+21, "conduction_bottom_at": "zone-boundary point k = (0.5, 0.5, 0)", "distance_to_the_next_conduction_band_eV": 0.03, "hole_mass_mₑ": 6.7, "hole_masses_by_direction_mₑ": {"along b": 3.1, "at 16° from [10−1]": 8.3, "at 33° from the normal to the ab plane": "over 50"}, "hole_density_of_states_mass_mₑ": 7.3, "effective_density_of_valence_states_at_300_K_per_cm3": 5e+20, "valence_top_at": "zone-boundary point k = (0, 0, 0.5)", "distance_to_the_next_valence_band_eV": 0.15}, "ground_state": {"method": "r²SCAN+rVV10", "program": "dft", "energy_above_hull_meV_per_atom": 160, "magnetic_order": "none"}, "notes_on_the_results": {"notes": ["Electrons, whose edge lies at the zone-boundary point k = (0.5, 0.5, 0): 5.77 mₑ along c, 1700 along b and over 18000 along a, with a harmonic mean of 17.2. Their density-of-states mass, with all bands and valleys, is 12.8 mₑ. At the edge's own wavevector, the next band lies 0.18 eV higher. Among the states within 0.1 eV of the edge, that vertical distance falls to about 0.03 eV.", "Holes, whose edge lies at the zone-boundary point k = (0, 0, 0.5): 3.13 mₑ along b, 8.27 at 16° from [10−1] and 110 at 33° from the normal to the ab plane, with a harmonic mean of 6.67. Their density-of-states mass, with all bands and valleys, is 7.33 mₑ. At the edge's own wavevector, the next band lies 0.34 eV lower. Among the states within 0.1 eV of the edge, that vertical distance falls to about 0.15 eV.", "The remaining notes are on the crystal's structure and ground state.", "Its volume ends 5% smaller than in the measured structure from which it began. The calculation leaves out thermal and zero-point expansion."], "on_the_method": {"known_error": "We have no test on crystals of molecules or on bands as narrow as its electrons' and holes', whose masses depend strongly on the functional, and whose real carriers often hop as small polarons."}}, "run_times": {"this_property": ["r²SCAN+rVV10 single point with band energies, 6 runs (72 atoms, 18 k-points): from 13 s (bands at 1 k-point) to 6.1 min (bands at 320 k-points) on 16 vCPUs, summing to 11 min.", "BoltzTraP2, band interpolation and Boltzmann transport (72 atoms, 5 bands, 274 irreducible k-points): 4 s on 4 vCPUs (AMD EPYC).", "Together these used 3.0 vCPU-hours."]}}